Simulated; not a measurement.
{"series": "Adatoms on one layer of pseudomorphic Ag on Mo(110)", "what_changes": "the adatom", "about": "These values are gathered from the members' own records, and the series may have further members that aren't given here. A pair of members is compared in the methods that have both. The methods disagree on it if two put it in opposite orders, each by more than any stated margin, and it's otherwise too close to tell if one is within that margin. Signs are counted likewise. A percentage is null where the mean size is within the margin. Agreement between methods doesn't show that they're right.", "quantities": [{"quantity": "barrier for hopping, in the easiest direction, in eV", "methods_and_checks": ["Plane-wave PAW in the DFT code. Sites and paths were searched on a learned potential that was corrected to each member's first method, and were converged in every semilocal one, while any hybrid's values are single points. A barrier for hopping is the highest saddle on the lowest route that was found from the adatom's lowest site to a copy of it, less that site's energy. On flat faces, mostly of metals, r²SCAN+rVV10's barriers have a median error of 26% against 87 measurements, which misses our mark of 20%. No strained, capped, alloyed or partly covered metal was among them."], "members": [{"member": "Co", "note": "Its own record lists a doubt.", "r²SCAN+rVV10": 0.286, "PBEsol": 0.341, "RPBE": 0.235}, {"member": "Cu", "note": "Its own record lists a doubt.", "r²SCAN+rVV10": 0.284, "PBEsol": 0.308, "RPBE": 0.216}, {"member": "Mo", "note": "Its own record lists a doubt.", "r²SCAN+rVV10": 0.19, "PBEsol": 0.266, "RPBE": 0.172}, {"member": "Ru", "note": "Its own record lists a doubt.", "r²SCAN+rVV10": 0.296, "PBEsol": 0.377, "RPBE": 0.244}, {"member": "Ag", "note": "Its own record lists a doubt.", "r²SCAN+rVV10": 0.219, "PBEsol": 0.236, "RPBE": 0.151}, {"member": "W", "note": "Its own record lists a doubt.", "r²SCAN+rVV10": 0.29, "PBEsol": 0.393, "RPBE": 0.249}], "agreement": {"margin": 0.02, "all methods": {"on_each_member's_sign": {"agree": 6, "disagree": 0}, "on_each_pair's_order": {"agree": 8, "disagree": 1, "too_close_to_tell": 6}}, "PBEsol against r²SCAN+rVV10": {"on_each_member's_sign": {"agree": 6, "disagree": 0}, "on_each_pair's_order": {"agree": 8, "disagree": 1, "too_close_to_tell": 6}, "mean_difference": 0.0593, "mean_absolute_difference_as_percent_of_the_mean_size": 22.7, "mean_absolute_difference_in_changes_between_members_as_percent_of_their_mean_size": 83.5}, "RPBE against r²SCAN+rVV10": {"on_each_member's_sign": {"agree": 6, "disagree": 0}, "on_each_pair's_order": {"agree": 8, "disagree": 1, "too_close_to_tell": 6}, "mean_difference": -0.0497, "mean_absolute_difference_as_percent_of_the_mean_size": 19.0, "mean_absolute_difference_in_changes_between_members_as_percent_of_their_mean_size": 44.6}}}, {"quantity": "barrier for exchange with a surface atom, in eV", "methods_and_checks": ["Plane-wave PAW in the DFT code. Sites and paths were searched on a learned potential that was corrected to each member's first method, and were converged in every semilocal one, while any hybrid's values are single points. In an exchange the adatom takes a surface atom's place, and that atom becomes the adatom. On flat faces, mostly of metals, r²SCAN+rVV10's barriers have a median error of 26% against 87 measurements, which misses our mark of 20%. No strained, capped, alloyed or partly covered metal was among them."], "members": [{"member": "Co", "note": "Its own record lists a doubt.", "r²SCAN+rVV10": 0.866, "PBEsol": 0.881, "RPBE": 0.485}, {"member": "Cu", "note": "Its own record lists a doubt.", "r²SCAN+rVV10": 0.855, "PBEsol": 0.935, "RPBE": 0.519}, {"member": "Ru", "note": "Its own record lists a doubt.", "r²SCAN+rVV10": 0.846, "PBEsol": 0.841, "RPBE": 0.453}, {"member": "W", "note": "Its own record lists a doubt.", "r²SCAN+rVV10": 0.759, "PBEsol": 0.767, "RPBE": 0.401}], "agreement": {"margin": 0.02, "all methods": {"on_each_member's_sign": {"agree": 4, "disagree": 0}, "on_each_pair's_order": {"agree": 3, "disagree": 0, "too_close_to_tell": 3}}, "PBEsol against r²SCAN+rVV10": {"on_each_member's_sign": {"agree": 4, "disagree": 0}, "on_each_pair's_order": {"agree": 3, "disagree": 0, "too_close_to_tell": 3}, "mean_difference": 0.0245, "mean_absolute_difference_as_percent_of_the_mean_size": 3.2, "mean_absolute_difference_in_changes_between_members_as_percent_of_their_mean_size": 79.4}, "RPBE against r²SCAN+rVV10": {"on_each_member's_sign": {"agree": 4, "disagree": 0}, "on_each_pair's_order": {"agree": 3, "disagree": 0, "too_close_to_tell": 3}, "mean_difference": -0.367, "mean_absolute_difference_as_percent_of_the_mean_size": 44.1, "mean_absolute_difference_in_changes_between_members_as_percent_of_their_mean_size": 58.8}}}, {"quantity": "adsorption energy, in eV", "methods_and_checks": ["Plane-wave PAW in the DFT code. Sites and paths were searched on a learned potential that was corrected to each member's first method, and were converged in every semilocal one, while any hybrid's values are single points. An adsorption energy is from the clean slab and the free atom, and is negative where the atom binds. Against 26 measured adsorption energies of metal atoms, nearly all on metals, r²SCAN+rVV10's median error is 26% (0.53 eV; always guessing the measured median gives 15%), and it binds too strongly in 21. That misses our mark of 10%."], "members": [{"member": "Co", "note": "Its own record lists a doubt.", "r²SCAN+rVV10": -2.909, "PBEsol": -3.112, "RPBE": -2.137}, {"member": "Cu", "note": "Its own record lists a doubt.", "r²SCAN+rVV10": -3.013, "PBEsol": -2.987, "RPBE": -2.159}, {"member": "Mo", "note": "Its own record lists a doubt.", "r²SCAN+rVV10": -2.173, "PBEsol": -2.514, "RPBE": -1.659}, {"member": "Ru", "note": "Its own record lists a doubt.", "r²SCAN+rVV10": -3.057, "PBEsol": -3.549, "RPBE": -2.331}, {"member": "Ag", "note": "Its own record lists a doubt.", "r²SCAN+rVV10": -2.611, "PBEsol": -2.524, "RPBE": -1.713}, {"member": "W", "note": "Its own record lists a doubt.", "r²SCAN+rVV10": -2.739, "PBEsol": -3.211, "RPBE": -2.195}], "agreement": {"margin": 0.02, "all methods": {"on_each_member's_sign": {"agree": 6, "disagree": 0}, "on_each_pair's_order": {"agree": 11, "disagree": 3, "too_close_to_tell": 1}}, "PBEsol against r²SCAN+rVV10": {"on_each_member's_sign": {"agree": 6, "disagree": 0}, "on_each_pair's_order": {"agree": 11, "disagree": 3, "too_close_to_tell": 1}, "mean_difference": -0.233, "mean_absolute_difference_as_percent_of_the_mean_size": 9.8, "mean_absolute_difference_in_changes_between_members_as_percent_of_their_mean_size": 78.1}, "RPBE against r²SCAN+rVV10": {"on_each_member's_sign": {"agree": 6, "disagree": 0}, "on_each_pair's_order": {"agree": 13, "disagree": 2}, "mean_difference": 0.718, "mean_absolute_difference_as_percent_of_the_mean_size": 26.1, "mean_absolute_difference_in_changes_between_members_as_percent_of_their_mean_size": 50.0}}}]}